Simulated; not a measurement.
{"formula": "Y4PtAl", "space_group": "F-43m", "property": "relaxed structure and formation energy", "method": {"name": "r²SCAN", "program": "dft", "known_error": "On alloys and other crystals with few anions or none in our tests, it missed measured formation enthalpies by 0.05 eV per atom and volumes by 1.5% on average. Its competing phases and elements may have used any of our builds. Put on one zero, their energies agreed within 0.13 meV per atom in nine of ten, but about one magnetic run in fifty ended in another state."}, "notes": ["A learned potential took the relaxation's first steps, and DFT finished it. No distortion of lower symmetry was looked for, except any that an order of spins or orbitals brings, so the crystal may be unstable against one.", "The values with spin–orbit coupling rest on a further run, with no atom moved. All the others leave it out.", "The hull is built from a list of measured and predicted phases of these elements, in the same method. Most of those were relaxed by a learned potential and then loosely by DFT, which in a few left the potential's cell as it was.", "In our tests the cohesive energies of 22 transition metals missed by 0.4 eV per atom on average, and a compound carries its elements' errors in proportion.", "The states at the Fermi level are averaged over about 0.1 eV.", "A label such as Y1 counts that element's sites, in the structure's order.", "The formation energy is relative to hcp Y (ferromagnetic in r²SCAN, unlike the real metal; the moments lower that metal by about 40 meV per Y atom), fcc Pt and fcc Al.", "Our list of phases has no other structure of this formula, so none was compared."], "structure": {"cell": {"a": 13.62}, "sites": [["Y", "16e", 0.1035, 0.1035, 0.1035], ["Y", "24f", 0.3129, 0, 0], ["Y", "24g", 0.557, 0.25, 0.25], ["Pt", "16e", 0.893, 0.893, 0.893], ["Al", "16e", 0.3279, 0.3279, 0.3279]], "relaxed_in": "r²SCAN", "before_relaxation": {"source": "a calculated one from the Alexandria database", "space_group": "F-43m", "cell": {"a": 13.625}, "sites": [["Y", "16e", 0.1046, 0.1046, 0.1046], ["Y", "24f", 0.3136, 0, 0], ["Y", "24g", 0.5574, 0.25, 0.25], ["Pt", "16e", 0.8936, 0.8936, 0.8936], ["Al", "16e", 0.3281, 0.3281, 0.3281]]}}, "values": {"formation_energy_eV_per_atom": -0.677, "energy_above_hull_meV_per_atom": 0, "cohesive_energy_eV_per_atom": 4.97, "band_gap_eV": 0.0, "states_at_fermi_level_per_eV_per_atom": 0.92, "unenhanced_sommerfeld_coefficient_mJ_per_K2_per_mol_of_atoms": 2.16, "density_g_per_cm3": 6.08, "volume_Å3_per_atom": 26.32, "magnetic_order": "none", "formation_energy_with_spin_orbit_eV_per_atom": -0.675, "band_gap_with_spin_orbit_eV": 0.0, "states_at_fermi_level_with_spin_orbit_per_eV_per_atom": 0.89, "dimensions_of_bonding": 3, "is_polar": false, "nearest_neighbours_Å": {"Y–Pt": 2.84, "Al–Al": 3.0, "Y–Al": 3.32}, "neighbours": {"Y1": "3 Pt at 2.87 Å, 3 Al at 3.33 Å and 6 Y (3 at 3.48 and 3 at 3.57 Å)", "Y2": "2 Al at 3.32 Å, 10 Y (2 at 3.48 and 8 at 3.60 Å) and 2 Pt at 3.48 Å", "Y3": "2 Pt at 2.84 Å (152° apart), 2 Al at 3.46 Å and 6 Y (2 at 3.57 and 4 at 3.60 Å)", "Pt": "9 Y (3 at 2.84, 3 at 2.87 and 3 at 3.48 Å)", "Al": "3 Al at 3.00 Å and 9 Y (3 at 3.32, 3 at 3.33 and 3 at 3.46 Å) [icosahedron]"}, "lowest_mixture_of_other_formulas": [{"formula": "Y3Al2", "space_group": "I4/mcm", "share_of_atoms": 0.417, "formation_energy_eV_per_atom": -0.4, "structure_is_by_analogy": true}, {"formula": "Y3Pt", "space_group": "Pnma", "share_of_atoms": 0.333, "formation_energy_eV_per_atom": -0.756, "structure_is_from": "the Materials Project"}, {"formula": "Y2Pt", "space_group": "Pnma", "share_of_atoms": 0.25, "formation_energy_eV_per_atom": -0.998, "structure_is_from": "the Materials Project"}], "energy_above_that_mixture_meV_per_atom": -9}, "notes_on_the_results": {"notes": ["The relaxed crystal is itself among the listed phases, one from Alexandria.", "No lower state came from starting with parallel or opposed spins. The first, coarse run had moments, which died in the relaxation."]}, "run_times": {"relaxation_and_ground_state": ["The learned potential PET-MAD, first guess at the structure, which DFT may not use (24 atoms): 10 s on 4 vCPUs (AMD EPYC).", "r²SCAN single point, 14 runs (24 atoms): from 16 s (4×4×4 k-mesh, light settings) to 2.9 min (4×4×4 k-mesh, spin-polarised, light settings) on 4 vCPUs, summing to 17 min.", "r²SCAN single point, 6 runs (spin-polarised, light settings): from 13 s (24 atoms, 4×4×4 k-mesh) to 66 s (48 atoms, 32 k-points) on 16 vCPUs, summing to 3.7 min.", "r²SCAN single point (48 atoms, 32 k-points, spin-polarised, light settings): 5 s on one H100 GPU.", "r²SCAN relaxation (24 atoms, 4×4×4 k-mesh, spin-polarised, 5 steps): 4.8 min on 4 vCPUs (Intel Xeon Platinum 8375C).", "r²SCAN relaxation (24 atoms, 4×4×4 k-mesh, spin-polarised, 5 steps): 84 s on 16 vCPUs (AMD EPYC).", "r²SCAN single point with band energies (24 atoms, 4×4×4 k-mesh, bands at 32 k-points): 3 s on one H100 GPU.", "r²SCAN single point with density of states (24 atoms, 3×3×3 k-mesh, 6×6×6 k-mesh for the density of states): 21 s on 4 vCPUs (AMD EPYC 9R45).", "r²SCAN+SOC single point with density of states (24 atoms, 3×3×3 k-mesh, 6×6×6 k-mesh for the density of states): 30 s on 16 vCPUs (AMD EPYC).", "Together these used 3.0 vCPU-hours and 8 s of an H100."]}}